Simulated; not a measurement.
{"formula": "Cs2Ce2SeS3", "space_group": "P3m1", "property": "relaxed structure and formation energy", "method": {"name": "r²SCAN+rVV10", "program": "dft"}, "notes": ["A learned potential took the relaxation's first steps, and DFT finished it. No distortion of lower symmetry was looked for, except any that an order of spins or orbitals brings, so the crystal may be unstable against one.", "The hull is built from a list of measured and predicted phases of these elements, in the same method. Most of those were relaxed by a learned potential and then loosely by DFT, which in a few left the potential's cell as it was.", "A label such as Cs1 counts that element's sites, in the structure's order.", "The formation energy is relative to bcc Cs, fcc Ce, trigonal Se and orthorhombic S₈.", "Our list of phases has no other structure of this formula, so none was compared.", "r²SCAN leaves the 4f electron of trivalent Ce at the Fermi level, which can make an insulator a metal. A partly filled 4f shell has several states in r²SCAN, and a calculation can end in one that is up to 0.1 eV per atom above the lowest.", "Beside the open 4f shell of trivalent Ce, Eu or Yb, the gap in r²SCAN+rVV10 usually opens at the 4f levels, and was 4 to 8 times too narrow in our tests on five oxides.", "r²SCAN+rVV10 can choose the wrong magnetic order, or give one to a crystal that really has none.", "The moment on Ce is the spin alone, without the orbital moment, which opposes the spin and is usually larger."], "values": {"formation_energy_eV_per_atom": -2.102, "energy_above_hull_meV_per_atom": 2, "cohesive_energy_eV_per_atom": 4.87, "band_gap_eV": 0.78, "gap_is_direct": false, "least_direct_gap_eV": 0.8, "density_g_per_cm3": 4.65, "volume_Å3_per_atom": 32.22, "magnetic_order": "ferrimagnetic", "kind_of_order_is_decided_in_this_method": true, "net_moment_μB_per_formula_unit": 0.0, "dimensions_of_bonding": 3, "is_polar": true, "nearest_neighbours_Å": {"Ce–S": 2.88, "Ce–Se": 2.98, "Cs–S": 3.51}, "neighbours": {"Cs1": "6 S (3 at 3.51 and 3 at 3.52 Å) [CsS₆ trigonal prism]", "Cs2": "3 S at 3.52 Å and 3 Se at 3.57 Å [CsS₃Se₃ trigonal prism]", "Ce1": "6 S at 2.89 Å [CeS₆ octahedron, angles 84 to 96°]", "Ce2": "3 S at 2.88 Å and 3 Se at 2.98 Å [CeS₃Se₃ octahedron, angles 86 to 96°]", "Se": "3 Ce at 2.98 Å and 3 Cs at 3.57 Å", "S1, S2 and S3": "3 Ce at 2.88 to 2.89 Å and 3 Cs at 3.51 to 3.52 Å"}, "lowest_mixture_of_other_formulas": [{"formula": "CsCeS2", "space_group": "P6_3/mmc", "share_of_atoms": 0.75, "formation_energy_eV_per_atom": -2.132, "structure_is_by_analogy": true}, {"formula": "CsCeSe2", "space_group": "R-3m", "share_of_atoms": 0.25, "formation_energy_eV_per_atom": -2.023, "structure_is_by_analogy": true}], "energy_above_that_mixture_meV_per_atom": 2}, "structure": {"cell": {"a": 4.289, "c": 16.176}, "sites": [["Cs", "1a", 0, 0, 0], ["Cs", "1b", "1/3", "2/3", 0.4924], ["Ce", "1c", "2/3", "1/3", 0.246], ["Ce", "1c", "2/3", "1/3", 0.7538], ["Se", "1a", 0, 0, 0.6514], ["S", "1a", 0, 0, 0.3379], ["S", "1b", "1/3", "2/3", 0.1536], ["S", "1b", "1/3", "2/3", 0.8452]], "relaxed_in": "r²SCAN+rVV10", "before_relaxation": {"source": "a calculated one from the Open Quantum Materials Database", "space_group": "P3m1", "cell": {"a": 4.344, "c": 16.358}, "sites": [["Cs", "1a", 0, 0, 0], ["Cs", "1b", "1/3", "2/3", 0.4902], ["Ce", "1c", "2/3", "1/3", 0.2452], ["Ce", "1c", "2/3", "1/3", 0.7522], ["Se", "1a", 0, 0, 0.6484], ["S", "1a", 0, 0, 0.3384], ["S", "1b", "1/3", "2/3", 0.152], ["S", "1b", "1/3", "2/3", 0.8439]]}}, "notes_on_the_results": {"notes": ["Through its 6 S, Ce1 shares edges with 6 Ce. Through its 3 Se and 3 S, Ce2 shares edges with 6 Ce. That count leaves out Cs.", "Its opposed Ce moments are equal, as in an antiferromagnet, and it counts as ferrimagnetic only because no symmetry relates their sites.", "The band gap is indirect, from K to M. Both edges of the gap belong to the spin of the negative moments. The least direct gap within one spin lies at M."], "on_the_method": {"known_error": "On compounds with a large volume per atom in our tests, it missed measured formation enthalpies by 0.06 eV per atom and volumes by 1.7% on average. Its competing phases and elements may have used any of our builds. Put on one zero, their energies agreed within 0.13 meV per atom in nine of ten, but about one magnetic run in fifty ended in another state."}}, "run_times": {"relaxation_and_ground_state": ["The learned potential PET-MAD, first guess at the structure, which DFT may not use (8 atoms): 13 s on 4 vCPUs (AMD EPYC).", "r²SCAN+rVV10 single point, 4 runs (8 atoms, spin-polarised): from 2.2 min to 3.4 min (both of those: 98 k-points, light settings) on 4 vCPUs (Intel Xeon), summing to 11 min.", "r²SCAN+rVV10 single point, 12 runs (spin-polarised): from 74 s (16 atoms, 49 k-points, light settings) to 45 min (32 atoms, 72 k-points) on 16 vCPUs, summing to 94 min.", "r²SCAN+rVV10 relaxation (8 atoms, 98 k-points, spin-polarised, 5 steps): 67 s on 16 vCPUs (AMD EPYC).", "r²SCAN+rVV10 single point (8 atoms, 98 k-points, light settings): 11 s on 4 vCPUs (Intel Xeon).", "r²SCAN+rVV10 single point with band energies, 3 runs (8 atoms, 288 k-points, spin-polarised): from 2.3 min (bands at 24 k-points) to 3.9 min (bands at 41 k-points) on 16 vCPUs (Intel Xeon), summing to 9.8 min.", "Together these used 29 vCPU-hours."]}}